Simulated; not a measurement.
{"formula": "C15H12S8", "space_group": "P2_1/c", "property": "spin–orbit splittings at the band edges", "method": {"name": "r²SCAN with spin–orbit coupling", "program": "dft", "known_error": "In our tests on 11 semiconductors with no atom heavier than tellurium, r²SCAN's split-off energies were typically 5% under the measured ones (in Carrier and Wei, arXiv:cond-mat/0403409), while its gaps are usually too narrow, and its spin splittings have had only one test against measurement (Sakano et al., arXiv:1205.3005)."}, "notes": ["The bands, and so the gap, were made self-consistent with spin–orbit coupling, with no atom moved.", "The crystal has an inversion, which with time reversal keeps every level twofold, so no band's spins are split.", "Coordinates of k are in the reciprocal axes of the conventional cell."], "caution": "The crystal's structure or ground state is in some doubt; see the notes after the results.", "structure": {"cell": {"a": 8.739, "b": 6.86, "c": 14.821, "beta": 91.6}, "sites": [["C", "2a", 0, 0, 0], ["C", "4e", 0.0096, 0.1219, 0.3214], ["C", "4e", 0.1768, 0.1286, 0.3047], ["C", "4e", 0.2968, 0.1393, 0.3662], ["C", "4e", 0.4308, 0.5021, 0.019], ["C", "4e", 0.4364, 0.1319, 0.2337], ["C", "4e", 0.4344, 0.6281, 0.3295], ["C", "4e", 0.443, 0.1416, 0.3261], ["H", "4e", 0.0104, 0.5571, 0.1126], ["H", "4e", 0.0525, 0.5356, 0.2296], ["H", "4e", 0.0422, 0.7673, 0.1787], ["H", "4e", 0.341, 0.5403, 0.3002], ["H", "4e", 0.39, 0.7746, 0.3414], ["H", "4e", 0.4684, 0.5653, 0.3947], ["S", "4e", 0.1078, 0.6363, 0.4474], ["S", "4e", 0.2473, 0.1262, 0.1969], ["S", "4e", 0.2773, 0.1483, 0.4838], ["S", "4e", 0.3862, 0.6568, 0.1092]], "relaxed_in": "r²SCAN+rVV10", "starting_structure": "a measured one from the Crystallography Open Database"}, "values": {"r²SCAN_gap_without_the_coupling_eV": 1.81, "r²SCAN_gap_with_the_coupling_eV": 1.81, "valence_top_at": "Γ", "conduction_bottom_at": "zone-boundary point k = (0.5, 0, 0)", "valence_spin_splitting_meV": 0, "valence_spin_splitting_coefficient_α_eV_Å": 0, "conduction_spin_splitting_meV": 0, "conduction_spin_splitting_coefficient_α_eV_Å": 0}, "ground_state": {"method": "r²SCAN+rVV10", "program": "dft", "energy_above_hull_meV_per_atom": 180, "magnetic_order": "none"}, "notes_on_the_results": {"notes": ["Without the coupling, neither edge is a threefold level that lies clear of the other bands, so no split-off energy is given.", "The remaining notes are on the crystal's structure and ground state.", "Its volume ends 6% smaller than in the measured structure from which it began. The calculation leaves out thermal and zero-point expansion.", "In our tests on crystals of molecules, so narrow a gap in r²SCAN+rVV10 was typically 25 to 40% narrower than HSE06's, which may itself be too narrow."]}, "run_times": {"this_property": ["r²SCAN single point, 2 runs (70 atoms): 12 s (12 k-points) and 28 s (48 k-points) on 16 vCPUs (Intel Xeon).", "r²SCAN single point with band energies, 3 runs (70 atoms, 12 k-points): from 17 s (bands at 11 k-points) to 46 s (bands at 44 k-points) on 16 vCPUs (Intel Xeon), summing to 1.8 min.", "r²SCAN+SOC single point with band energies (70 atoms, 12 k-points, with a search for the band edges over many further k-points): 51 s on 16 vCPUs (Intel Xeon).", "Together these used 52 vCPU-minutes."]}}